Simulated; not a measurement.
{"formula": "RhPt3B", "space_group": "Immm", "property": "Bader charges", "method": {"name": "r²SCAN, with Bader's analysis of the density", "program": "our DFT code", "known_error": "In our tests on over 100 crystals, our DFT code's and VASP's mean charges of an element differed by 0.01 e in the median, and by about 0.3 e at most, in perchlorates, where our DFT code's match a calculation with all the electrons."}, "notes": ["Sites are numbered by element in the order of the structure's list, and are given only where an element's atoms differ by 0.05 e or more.", "A Bader charge is not an oxidation state: in a salt it's usually smaller, and in an alloy it also counts how the atoms share the space.", "Our own script averages the atoms' charges, and gives any maximum of the density on a bond between two like atoms of a non-metal or metalloid to those atoms.", "Electrons between the atoms, as in an electride, count as an atom's unless the density has a maximum there.", "The values leave out spin–orbit coupling."], "values": {"mean_charges_e": {"Rh": 0.08, "Pt": -0.19, "B": 0.5}, "charges_of_unlike_sites_e": {"Pt1": -0.13, "Pt2": -0.22}, "mean_basin_volumes_Å3": {"Rh": 14.2, "Pt": 16.4, "B": 5.2}}, "structure": {"cell": {"a": 5.531, "b": 6.562, "c": 7.566}, "sites": [["Rh", "4e", 0.25, 0, 0], ["Pt", "4f", 0.2495, 0.5, 0], ["Pt", "8l", 0, 0.2508, 0.2698], ["B", "4g", 0, 0.2445, 0]], "relaxed_in": "r²SCAN", "starting_structure": "a calculated one from the Alexandria database"}, "ground_state": {"method": "r²SCAN", "program": "our DFT code", "energy_above_hull_meV_per_atom": 97, "magnetic_order": "none"}, "run_times": {"this_property": ["Our DFT code, r²SCAN single point with Bader charges (10 atoms, 640 k-points): 35 s on 4 vCPUs (Intel Xeon)."]}}